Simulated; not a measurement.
{"formula": "BiSc6Te5", "space_group": "C2/m", "property": "optical response and colour of a metal", "method": {"name": "r²SCAN+rVV10", "program": "dft", "known_error": "In our tests on 21 metals, its reflectance near 633 nm missed the measured one by 4 percentage points in the median, but by 19 to 28 in copper, TiN and AuAl₂, and in an earlier test by 38 in VN."}, "notes": ["The spectrum is that of independent particles, without local fields or spin–orbit coupling. The free electrons' damping isn't calculated, but taken as 0.1 eV. The transitions between bands are smeared by 0.1 eV, and their lifetimes, which would smooth peaks and dips, are left out.", "A reflectance is a flat surface's at normal incidence, and the colour is that of its mirror reflection in daylight. They and ε are means over polarisations. The film is free-standing and has that mean ε, and the sunlight is AM1.5G. The sphere is far smaller than the wavelength, and a value for a range is a mean over photon energy. The dip is the lowest clear local minimum from 390 to 750 nm, and its place is only rough.", "The lowest plasmon is taken as the first energy at which ε₁ rises through zero with an ε₂ under 2, or under 5 if that zero is sharp. The strongest peak of energy loss can lie far higher. Over 8 eV ε₁ often grazes zero, so the plasmon can be many eV wide, and another zero could have counted. Its energy hasn't been tested against measurement."], "values": {"unscreened_plasma_energy_of_free_electrons_eV": 4.08, "least_unscreened_plasma_energy_over_polarisations_eV": 3.73, "polarisation_of_plasmon_and_onset": "in the direction in which the crystal conducts best", "lowest_plasmon_eV": 16.87, "interband_onset_eV": null, "reflectance_percent": {"450 nm": 32, "550 nm": 25, "633 nm": 24, "650 nm": 24}, "permittivity_at_633_nm": {"ε1": 3.3, "ε2": 5.2}, "dip_in_reflectance": {"wavelength_nm": 680, "reflectance_percent": 24}, "interband_ε2": {"0.5 eV": 16, "0.75 eV": 6.1, "1 eV": 4.7, "1.25 eV": 4.9, "1.5 eV": 4.0, "2 eV": 5.0, "3 eV": 7.8, "5 eV": 8.9}, "colour_CIELAB": {"L*": 57, "a*": 2, "b*": -9, "C*": 10}, "sunlight_absorbed_by_an_opaque_piece_percent": 55, "daylight_through_a_10_nm_film_percent": 57, "width_of_hyperbolic_range_eV": 0.0, "absorption_of_a_small_sphere_in_water_um2_per_um3": {"400 to 700 nm": 15, "700 to 1350 nm": 18}, "mean_interband_ε2_from_800_to_2500_nm": 5.9}, "structure": {"cell": {"a": 7.199, "b": 12.472, "c": 7.206, "beta": 109.47}, "sites": [["Bi", "2a", 0, 0, 0], ["Sc", "4i", 0.2494, 0, 0.7465], ["Sc", "8j", 0.2486, 0.3336, 0.7471], ["Te", "2d", 0, 0.5, 0.5], ["Te", "4g", 0, 0.3331, 0], ["Te", "4h", 0, 0.1667, 0.5]], "relaxed_in": "r²SCAN+rVV10", "starting_structure": "a calculated one from the Alexandria database"}, "ground_state": {"method": "r²SCAN+rVV10", "program": "dft", "energy_above_hull_meV_per_atom": 63, "magnetic_order": "none"}, "notes_on_the_results": {"notes": ["The free electrons' plasma energy is 4.08 eV (4.3 along b, 4.2 nearly perpendicular to the bc plane and 3.7 at 7° from c). The plasmon is given for light polarised in the direction in which the crystal conducts best. That polarisation's ε₁ first rises through zero at 1.59 eV, but with an ε₂ of 4.4 that is too damped to count as a plasmon. With such a loss a zero counts only if its width is under a fifth of its energy, and this one's width is 0.59 eV. The lowest zero that is sharp, or has little loss, is the plasmon at 16.87 eV.", "Up to 8 eV, the mean ε₂ of the transitions between bands has local peaks of 8.2 at 2.8 eV, 9.9 at 4.1 eV and 9.3 at 6.8 eV. For light polarised in the direction in which the crystal conducts best, the ε₂ of the transitions between bands is already over 1 at 0.3 eV, the lowest energy that is looked at, so no onset is given. A clear window, in which it stays under 1 just above the plasmon, is looked for only where the plasmon lies under 5 eV.", "Between 0.5 and 5 eV, a small sphere of it in water absorbs with its most prominent peak at 1.45 eV, where its cross-section for each volume is 32 μm² per μm³ and ε is −2.5 + 4.6i. By 5 eV that cross-section has risen further, to 45. The sphere's plasmon needs ε₁ near −3.5 and a small ε₂."]}, "run_times": {"this_property": ["r²SCAN+rVV10 single point with independent-particle optics (12 atoms, 6×6×6 k-mesh, 115 empty bands): 55 min on 16 vCPUs (AMD EPYC)."]}}